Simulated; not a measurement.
{"material": "amorphous W₅₂Ni₃₇Al₁₁", "nominal_atomic_percent": {"Al": 11.0, "Ni": 37.0, "W": 52.0}, "how_its_cells_were_made": "The learned potential PET-MAD-S 1.6 cooled 6 melts of about 100 atoms (starting temperature 2700 to 3100 K) at 30 to 34 K/ps, with its pressure corrected to DFT's, to 45% of their starting temperature, and then to 300 K in a few ps. VASP, in r²SCAN at one k-point, without spin, then relaxed each glass's atoms and volume at 0 K. So fast a quench leaves more disorder than a real glass has, and the composition may really crystallise or unmix.", "cell": "Number 3 of 5. One cell's values scatter about the glass's.", "atoms_in_the_cell": {"Al": 12, "Ni": 38, "W": 53}, "structure": {"method": "A learned potential's quench, relaxed in r²SCAN by VASP.", "cubic_cell_side_angstrom": 11.244, "positions_angstrom": {"Al": [[11.1, 8.72, 3.54], [7.43, 10.64, 6.09], [2.08, 7.76, 0.5], [0.84, 4.04, 4.28], [7.7, 0.49, 0.97], [6.86, 2.86, 8.85], [0.2, 3.24, 9.55], [9.52, 5.91, 7.37], [1.74, 3.01, 0.37], [10.85, 8.07, 7.86], [2.02, 7.14, 8.62], [7.54, 4.24, 1.67]], "Ni": [[9.27, 3.91, 8.89], [10.28, 4.99, 5.43], [5.95, 7.38, 8.22], [4.88, 3.52, 7.45], [0.83, 0.6, 7.45], [1.8, 10.08, 3.68], [6.08, 7.96, 1.56], [7.95, 0.95, 7.87], [6.7, 7.12, 10.4], [10.18, 1.45, 8.68], [1.76, 9.53, 7.9], [7.06, 1.77, 5.51], [3.79, 6.72, 10.24], [2.26, 9.64, 10.37], [9.49, 8.64, 10.89], [2.63, 2.84, 3.27], [3.77, 2.3, 1.32], [8.42, 7.92, 8.77], [9.07, 7.35, 3.66], [5.61, 11.06, 4.65], [0.32, 2.73, 2.37], [3.21, 9.45, 1.6], [3.67, 4.5, 0.21], [0.34, 7.8, 10.17], [0.43, 6.38, 3.97], [7.66, 4.66, 10.51], [9.3, 9.66, 4.85], [7.68, 3.62, 3.94], [3.89, 8.47, 8.4], [1.98, 7.78, 2.92], [5.96, 6.91, 5.64], [8.1, 5.74, 5.27], [7.28, 9.42, 0.03], [0.16, 5.5, 8.64], [10.47, 7.55, 5.65], [5.86, 5.53, 0.73], [8.44, 2.21, 10.65], [9.28, 10.02, 7.57]], "W": [[9.53, 6.24, 10.14], [4.71, 4.24, 2.73], [3.94, 0.16, 0.21], [5.77, 10.35, 1.99], [4.22, 8.89, 3.83], [9.11, 2.22, 2.08], [3.69, 0.37, 3.1], [1.62, 0.88, 9.87], [5.28, 4.94, 9.6], [1.73, 5.21, 2.09], [7.99, 8.05, 6.36], [6.18, 0.48, 10.1], [10.66, 0.2, 3.14], [9.75, 5.0, 2.95], [5.22, 9.14, 6.36], [8.24, 6.73, 1.13], [8.47, 3.4, 6.62], [8.76, 10.89, 9.92], [10.25, 4.21, 0.51], [3.14, 10.81, 5.83], [4.09, 6.08, 7.19], [10.84, 7.04, 1.45], [1.24, 5.48, 10.85], [1.2, 5.8, 6.39], [9.84, 0.76, 6.14], [4.17, 2.37, 9.66], [2.56, 4.33, 8.64], [6.65, 9.73, 8.5], [1.58, 0.62, 1.65], [10.76, 1.25, 0.18], [4.87, 9.01, 10.68], [3.61, 6.35, 4.5], [1.33, 1.31, 4.86], [6.99, 5.33, 7.62], [8.94, 9.38, 2.05], [0.3, 10.06, 5.85], [5.83, 4.43, 5.33], [0.32, 3.18, 6.85], [6.52, 6.19, 3.34], [11.15, 10.26, 9.41], [6.04, 1.94, 2.88], [3.99, 6.64, 1.82], [9.93, 2.65, 4.52], [2.13, 8.17, 5.73], [2.82, 1.97, 7.28], [3.72, 10.88, 8.68], [5.44, 0.83, 7.3], [8.02, 0.34, 3.63], [4.47, 2.04, 5.05], [5.92, 2.81, 0.24], [2.99, 4.05, 5.65], [0.19, 9.71, 0.91], [6.96, 8.89, 3.94]]}}, "density": {"method": "The volume that VASP's r²SCAN gave after the learned potential's quench.", "known_error": "Against 31 measured amorphous metals it was 3% high on average, and its root-mean-square error in a change was 9%.", "g_per_cm3": 14.4}, "resistivity": {"method": "Calculated by the Kubo–Greenwood formula, in r²SCAN without spin, by our plane-wave PAW DFT code, at 500 eV on a shifted 3×3×3 mesh. The formula's delta function is broadened to a half-width of 0.1 eV at 1/e of its height. The conductivity is averaged over the axes. The structure is VASP's relaxed one, with no thermal motion, so the temperature enters only by the Fermi function. Spin–orbit coupling, localisation beyond the cell, and a real sample's impurities, voids and surfaces are left out.", "known_error": "It narrowly missed our bar on 93 measured amorphous metals with under 40% of Mn, Fe and Co. It was about 10% low on average, and the root-mean-square error of the logarithm was 26% (32% among films), against 53% for one constant. By a split made afterwards, the 71 that are based on transition metals give 21% against 28%, with 83% of clearly different pairs in the right order, where our bar is 85%. All ten that measure over 300 µΩ cm came out at 0.4 to 0.7 of that. Only one of the 93 held nitrogen, and none was a boride or phosphide of an early transition metal.", "cautions": ["Some of these results are doubtful; see the notes after them."], "at_300_k_microohm_cm": 156.0, "at_other_broadenings_microohm_cm": {"0.05 eV": 168.0, "0.2 eV": 150.0, "0.4 eV": 144.0}, "notes_on_the_results": {"cautions": ["In this cell, Bragg reflections are stronger than in most of our glasses, and such partial order can lower the resistivity.", "In this cell, the program found no broadening at which the conductivity is level at 300 K.", "Among the checked alloys that were calculated at 100 to 200 µΩ cm, one constant did as well as this method (22%), so a small difference from another such alloy may not be real."]}}, "density_of_states": {"method": "Our sums over the same levels, in r²SCAN without spin, by our plane-wave PAW DFT code, each broadened by exp(−x²/s²) with s = 0.15 eV, and counting both spins.", "known_error": "It wasn't checked against measurements. A measured Sommerfeld coefficient is larger than the bare one, by the electrons' coupling to vibrations and spins.", "at_the_fermi_level_per_ev_and_atom": 0.69}, "run_times": ["r²SCAN ground state and Kubo–Greenwood sums in our DFT code (103 atoms): 235 s on 16 vCPUs (AMD EPYC)."]}